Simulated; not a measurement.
{"formula": "Ti2NbAl3", "space_group": "Cmmm", "property": "electric field gradients and quadrupole couplings", "method": {"name": "r²SCAN", "program": "dft", "known_error": "In our tests on 74 crystals, 83 quadrupole couplings of various elements lay typically 10% from the measured ones, and within 25% four times in five, though small ones can be far off."}, "notes": ["The gradients are for atoms at rest. Vzz is the tensor's principal value of largest size. A coupling is the size of eQVzz/h, for the isotope's tabulated quadrupole moment Q (Stone, IAEA, INDC(NDS)-0833, 2021). A site's number counts its element's sites in the structure's order."], "caution": "Some of these results are doubtful; see the notes after them.", "structure": {"cell": {"a": 3.979, "b": 11.958, "c": 4.087}, "sites": [["Ti", "4i", 0, 0.3332, 0], ["Nb", "2a", 0, 0, 0], ["Al", "2c", 0.5, 0, 0.5], ["Al", "4j", 0, 0.1683, 0.5]], "relaxed_in": "r²SCAN", "starting_structure": "a calculated one from the Open Quantum Materials Database"}, "values": {"sites": {"Ti": {"Vzz_1e21_V_per_m2": 2.9, "asymmetry": 0.03, "isotope": "49Ti", "quadrupole_coupling_size_MHz": 17.3, "highest_NQR_line_MHz": 3.71}, "Nb": {"Vzz_1e21_V_per_m2": 4.18, "asymmetry": 0.19, "isotope": "93Nb", "quadrupole_coupling_size_MHz": 32.3, "highest_NQR_line_MHz": 5.37}, "Al1": {"Vzz_1e21_V_per_m2": -2.65, "asymmetry": 0.15, "Vzz_axis": "along c", "isotope": "27Al", "quadrupole_coupling_size_MHz": 9.4, "highest_NQR_line_MHz": 2.81}, "Al2": {"Vzz_1e21_V_per_m2": -2.47, "asymmetry": 0.08, "Vzz_axis": "along c", "isotope": "27Al", "quadrupole_coupling_size_MHz": 8.77, "highest_NQR_line_MHz": 2.63}}}, "ground_state": {"method": "r²SCAN", "program": "dft", "energy_above_hull_meV_per_atom": 2, "magnetic_order": "none"}, "notes_on_the_results": {"notes": ["By Löwdin's projections, Al1's p orbital along the axis of Vzz holds 0.93 electrons, and the two across it 0.73 each on average; Al2's p orbital along the axis of Vzz holds 0.97 electrons, and the two across it 0.75 each on average. These counts move charge from anions to cations, so they compare only between sites with like neighbours, and to about 0.03 electron. In our tests such counts followed large changes of a gradient, but not always those of about 10%.", "At Ti and Nb, a coarser mesh of k-points may change the gradient by up to a quarter, or by 0.04 × 10²¹ V/m² where it is small."]}, "run_times": {"this_property": ["r²SCAN single point with electric field gradients (6 atoms, 4,200 k-points): 10 s on 16 vCPUs (AMD EPYC).", "r²SCAN single point with electric field gradients (6 atoms, 1,920 k-points): 19 s on 4 vCPUs (AMD EPYC).", "r²SCAN single point (6 atoms, 864 k-points): 14 s on 4 vCPUs (AMD EPYC).", "Together these used 4.9 vCPU-minutes."]}}